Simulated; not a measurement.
{"formula": "KIr4O8", "space_group": "C2/m", "property": "orbital make-up of the electronic states", "method": {"name": "r²SCAN, with Löwdin's projections of the states", "program": "our DFT code", "known_error": "In our tests on 61 crystals, our DFT code and VASP agreed within 0.05 eV on a centre and 1 point on a share nine times in ten, but another choice of orbitals often changes a share by 10 to 60% of itself, and typically moves a centre by 0.1 eV, or by 0.3 for an early metal's d and 0.7 for a metal's p."}, "notes": ["Our DFT code projects the states on free atoms' orbitals, made orthogonal by Löwdin's method, and our own script averages over energy, so counts and shares are approximate.", "A shell's centre is the mean energy of the middle 80% of its filled states, over all its element's atoms, and its marks are the means around their 10% and 90% points. Its count includes its share of the bonds, so a formally empty shell has one too.", "What a shell has below the lowest energy that is counted, as in the 2s bands of N, O and F, is left out, so its count can be short.", "Energies are from the Fermi level, and states are counted down to −12 eV, or −17 for K 3p. A shell may have gaps between its marks, so its centre is a mean and needn't be a level. Weight in a distant band can pull a mark far out, and the centre too.", "Densities of states are of both spins, and are converged to about 5%, except beside narrow peaks and in dips. Those at the Fermi level are averaged over about 0.1 eV, so beside a steep edge they take in its tail.", "The empty d shell of K isn't projected on, though those of Ca, Sr and Ba are. So the other atoms' figures take in part of that weight, and can read up to about a fifth higher than they would beside one of those three.", "The rest of the states lies in shells that aren't named, such as most elements' outer s, or in no orbital, as between the atoms. Most metals' empty p shells aren't projected on, so their neighbours' counts and shares take in part of that weight.", "These states are calculated without spin–orbit coupling, which would split Ir 5d.", "The remaining notes are on the crystal's structure and ground state.", "A real form can lie above another if it is made at high pressure or temperature. DFT can also misrank two forms, as r²SCAN puts rutile above anatase, and hcp Co above bcc.", "Without a U, r²SCAN can turn an insulating oxide or halide with moments into a metal.", "The magnetic orders were compared without spin–orbit coupling, which is strong on Ir, and can change which is lowest.", "r²SCAN can give a metal moments that are too large, or that the real one lacks, and can choose the wrong order."], "caution": "The crystal's structure or ground state is in some doubt; see the notes after the results.", "values": {"filled_shells": {"K 3p": {"electrons_per_atom": 6.0, "centre_eV": -14.24, "lower_mark_eV": -14.8, "upper_mark_eV": -14.1}, "Ir 5d": {"electrons_per_atom": 6.8, "centre_eV": -3.47, "lower_mark_eV": -8.0, "upper_mark_eV": -0.8}, "O 2p": {"electrons_per_atom": 4.9, "centre_eV": -5.57, "lower_mark_eV": -8.2, "upper_mark_eV": -2.1}}, "states_at_the_fermi_level_per_eV_per_atom": 0.28, "mean_states_per_eV_per_atom_in_ranges_from_the_fermi_level": {"−1.5 to 0 eV": 0.59, "−0.3 to 0 eV": 0.24, "0 to 0.3 eV": 0.44, "0 to 1.5 eV": 0.15}, "shares_at_the_fermi_level_percent": {"Ir 5d": 61, "O 2p": 36, "the rest": 3}, "states_at_the_fermi_level_per_eV_per_atom_of_its_element": {"Ir 5d": 0.56, "O 2p": 0.17}}, "structure": {"cell": {"a": 14.167, "b": 3.181, "c": 9.915, "beta": 133.33}, "sites": [["K", "2a", 0, 0, 0], ["Ir", "4i", 0.1632, 0, 0.8136], ["Ir", "4i", 0.3547, 0, 0.5223], ["O", "4i", 0.1462, 0, 0.6005], ["O", "4i", 0.1593, 0, 0.361], ["O", "4i", 0.2108, 0, 0.0595], ["O", "4i", 0.4539, 0, 0.2882]], "relaxed_in": "r²SCAN", "starting_structure": "a calculated one from the Materials Project"}, "ground_state": {"method": "r²SCAN", "program": "our DFT code", "energy_above_hull_meV_per_atom": 40, "magnetic_order": "antiferromagnetic", "kind_of_order_is_decided_in_this_method": false}, "notes_on_the_results": {"notes": ["Within 1.5 eV of the Fermi level the density of states, per eV and atom and averaged over about 0.1 eV, is highest (1.22) at the lower end of that range. Unaveraged, it is under 0.002, as in a gap or a very light band, from about +0.93 to +1.53 eV.", "The remaining notes are on the crystal's structure and ground state.", "Another structure of this formula, a measured one (COD 4338122) in space group I4/m, lies 25 meV per atom below the crystal.", "The magnetic order is undecided, since the lowest states are too close to rank with confidence.", "Spin–orbit coupling takes the ground state's density of states at the Fermi level from 0.28 to 0.49 per eV per atom.", "Spin–orbit coupling takes the ground state's largest spin moment from 0.31 to 0.14 μB."]}, "run_times": {"this_property": ["Our DFT code, r²SCAN single point with density of states (26 atoms, 363 k-points, 2,205-point k-mesh for the density of states, spin-polarised): 4.2 min on 16 vCPUs (AMD EPYC)."]}}